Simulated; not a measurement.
{"formula": "HgGa4As4Se", "space_group": "R3m", "property": "point defect", "of": {"defect": "Se vacancy"}, "method": {"name": "r²SCAN+rVV10 supercell at one k-point, searched from several starting structures in PBEsol, corrected for its size, and set against HSE06's band edges", "program": "VASP 6.6.1, with our DFT code for the band edges and the permittivity, and pydefect 0.10.1 for the correction", "known_error": "Seven anion vacancies' levels were 0.6 eV from measured ones on average; formation energies were 0.5 eV off for Schottky and Frenkel pairs, nearly all in halides, and a like calculation of neutral oxygen vacancies was 0.8 eV off."}, "notes": ["Charges from +2 to −2 were calculated, in a supercell of 70 atoms whose images lie 10.7 Å apart. There, at one mean-value k-point, away from Γ, VASP relaxed 16 defect structures with PBEsol, and then, with r²SCAN+rVV10, the best at each charge that the defect held. A relaxation stops, often at its first step in the second functional, once it is predicted to gain under 4 meV more in the first or 8 meV in the second, and that gain is counted. One that runs out of steps may have up to 50 meV left. The size correction (after Kumagai and Oba) uses a static permittivity of 14.7 to 15.8 by axis.", "The remaining notes are on the crystal's structure and ground state.", "Without spin–orbit coupling, a narrow gap in r²SCAN+rVV10 of a compound of Sb, Te, Hg or Tl can be too wide as well as too narrow.", "With spin–orbit coupling a gap in r²SCAN+rVV10 is usually too narrow, so it needn't be nearer the real one than the gap without."], "caution": "Some of these results are doubtful; see the notes after them.", "structure": {"cell": {"a": 4.026, "c": 50.365}, "sites": [["Hg", "3a", 0, 0, 0], ["Ga", "3a", 0, 0, 0.1949], ["Ga", "3a", 0, 0, 0.3992], ["Ga", "3a", 0, 0, 0.5925], ["Ga", "3a", 0, 0, 0.7971], ["As", "3a", 0, 0, 0.0503], ["As", "3a", 0, 0, 0.2436], ["As", "3a", 0, 0, 0.4479], ["As", "3a", 0, 0, 0.8457], ["Se", "3a", 0, 0, 0.6402]], "relaxed_in": "r²SCAN+rVV10", "starting_structure": "a calculated one, made by putting other elements into a structure from the Materials Project or the Crystallography Open Database and relaxing it with the learned potential PET-OMat"}, "values": {"host_band_gap_eV": 0.98, "stable_charges": [0, -1, -2], "transition_levels": [{"charges": "0/-1", "above_valence_band_eV": 0.74, "below_conduction_band_eV": 0.25}, {"charges": "-1/-2", "above_valence_band_eV": 0.87, "below_conduction_band_eV": 0.12}], "formation_energy_with_fermi_level_at_valence_band_top_eV": {"+2": 0.92, "+1": 1.43, "0": 0.81, "-1": 1.55, "-2": 2.42}, "formation_energy_with_fermi_level_in_mid_gap_eV": 0.81, "growth_for_these_energies": {"favours_the_defect": "most", "chemical_potentials_from_elements_at_0_K_eV": {"Se": -0.6}, "in_equilibrium_with": ["the phases into which the crystal would decompose, in its place", "elemental As", "elemental Hg", "solid GaAs from the Materials Project", "solid HgGa₂Se₄ from the Materials Project"]}, "unpaired_electrons": {"0": 0, "-1": 1, "-2": 0}, "capture_of_a_carrier": {"charge_before": -1, "captures": "hole", "zero_phonon_line_eV": 0.74, "relaxation_energy_eV": 0.17, "mean_phonon_energy_meV": 16, "huang_rhys_factor": 10.6, "classical_barrier_to_nonradiative_capture_eV": 0.47, "emission_peak_if_radiative_eV": 0.57, "emission_width_at_300_K_eV": 0.22}}, "ground_state": {"method": "r²SCAN+rVV10", "program": "our DFT code", "energy_above_hull_meV_per_atom": 17, "magnetic_order": "none"}, "notes_on_the_results": {"notes": ["Aligned by the mean electrostatic potential, HSE06's valence-band top lies 0.18 eV below r²SCAN+rVV10's, and its conduction-band bottom 0.26 eV above r²SCAN+rVV10's, whose gap is 0.55 eV with the supercell's settings. These values leave out spin–orbit coupling, which narrows the ground state's gap by 0.11 eV. Unless it is said below, a deep level stays put while those edges move, so its depth changes by that edge's shift.", "No positive state was found to be stable in the gap (though the crossing (+2/0) lies only 0.06 eV inside the valence band).", "At a charge of 0, one Hg atom nearby moves 1.4 Å towards the site, and then has 2 Se at 2.83 Å, 2 Hg at 2.92 Å, 1 Ga at 2.98 Å and 1 As at 3.22 Å. At a charge of −1, with one unpaired electron, one Hg atom nearby moves 1.6 Å towards the site, and then has 1 Ga at 2.71 Å, 2 Se at 2.82 Å and 2 Hg at 2.89 to 2.92 Å. At a charge of −2, one Hg atom nearby moves 1.8 Å towards the site, and then has 1 Ga at 2.52 Å, 2 Se at 2.85 Å and 2 Hg at 2.93 to 2.95 Å.", "At a charge of +2 it or the atoms near it can rearrange, but the best such structure that was found misses being stable by 0.11 eV where it comes nearest: its nearest Ga (at first 2.40 Å away) moves about 0.45 Å outwards, and its 3 nearest Hg (at first 2.68 Å away) move about 0.3 Å outwards.", "These energies put the crystal 17 meV per atom above its competing phases of other formulas, which is within the functional's error, so it is taken as level with them, which narrows the chemical potentials' range or fixes them.", "At a charge of −1 the defect can capture a hole from the valence-band top, which frees 0.74 eV. The atoms then move, by 5.2 amu^½ Å in mass-weighted distance, and give 0.17 eV to phonons, so the emission peaks at 0.57 eV. Of that relaxation, 0.03 eV is the correction for the cell's size, mostly for the ions' polarisation beyond it. The motion and its forces are only those within the cell. By the forces that set off that motion, the phonons' mean energy is 16 meV, and so the Huang–Rhys factor is 11. That makes the band 0.12 eV wide at half its height in the cold, and 0.22 eV at 300 K. The two states' parabolas cross 0.47 eV up, which is the classical barrier to capture without light. Any error in HSE06's gap passes into these energies. Stiff modes rule the phonons' mean energy, so the Huang–Rhys factor is a lower bound. In our tests in GaN, this method's emission peaks were 0.15 to 0.9 eV too low.", "That near the conduction-band bottom, and at so high a charge, (−1/−2) may not lie in the gap at all, given the error of the correction for the cell's size.", "The level (0/−1) lies inside r²SCAN's own conduction band, and would leave the gap if it moved with that edge to HSE06's. The level (−1/−2) lies inside r²SCAN's own conduction band, and would leave the gap if it moved with that edge to HSE06's. The charge −1 is stable by only 0.06 eV, which is within this method's error, so it may not be stable at all. Only the nearest neighbours are listed, so longer bonds may be left out."]}, "run_times": {"this_property": ["Our DFT code, r²SCAN single point, 2 runs (10 atoms): 11 s (49 k-points) and 15 s (196 k-points) on 4 vCPUs (AMD EPYC).", "Our DFT code, r²SCAN single point with band energies (10 atoms, 121 k-points, bands at 88 k-points): 20 s on 16 vCPUs (AMD EPYC).", "Our DFT code, r²SCAN single point with band energies (10 atoms, 121 k-points, bands at 3 k-points): 15 s on 4 vCPUs (AMD EPYC).", "Our DFT code, HSE06 single point (10 atoms, 100 k-points): 1.9 min on 16 vCPUs (AMD EPYC).", "Our DFT code, r²SCAN single point with band energies (10 atoms, 100 k-points, bands at 4 k-points): 12 s on 4 vCPUs (AMD EPYC).", "Our DFT code, r²SCAN DFPT Γ-point phonons, permittivity and Born charges with their ground state (10 atoms, 196 k-points, further k-points of its own for the field's response): 3.1 min on 16 vCPUs (AMD EPYC).", "pydefect, finite-size charge corrections, 20 runs: 2 to 7 s each on 4 vCPUs, summing to 59 s.", "Its runs, timed or not, include those on the perfect crystal, and any on an element, but not those behind its hull of competing phases."]}}